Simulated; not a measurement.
{"formula": "CoInSn2Te", "space_group": "P4/mmm", "property": "orbital make-up of the electronic states", "method": {"name": "r²SCAN+rVV10, with Löwdin's projections of the states", "program": "our DFT code", "known_error": "In our tests on 61 crystals, our DFT code and VASP agreed within 0.05 eV on a centre and 1 point on a share nine times in ten, but another choice of orbitals often changes a share by 10 to 60% of itself, and typically moves a centre by 0.1 eV, or by 0.3 for an early metal's d and 0.7 for a metal's p."}, "notes": ["Our DFT code projects the states on free atoms' orbitals, made orthogonal by Löwdin's method, and our own script averages over energy, so counts and shares are approximate.", "A shell's centre is the mean energy of the middle 80% of its filled states, over all its element's atoms, and its marks are the means around their 10% and 90% points. Its count includes its share of the bonds, so a formally empty shell has one too.", "Energies are from the Fermi level, and states are counted down to −12 eV, or −17 for In 5s, In 5p, Sn 5s, Sn 5p, Te 5s and Te 5p. A shell may have gaps between its marks, so its centre is a mean and needn't be a level. Weight in a distant band can pull a mark far out, and the centre too.", "Densities of states are of both spins, and are converged to about 5%, except beside narrow peaks and in dips. Those at the Fermi level are averaged over about 0.1 eV, so beside a steep edge they take in its tail.", "The rest of the states lies in shells that aren't named, such as most elements' outer s, or in no orbital, as between the atoms. Most metals' empty p shells aren't projected on, so their neighbours' counts and shares take in part of that weight.", "These states are calculated without spin–orbit coupling, which would split In 5p, Sn 5p and Te 5p.", "The remaining notes are on the crystal's structure and ground state.", "r²SCAN puts the magnetic metals Cr, Fe and Co too low in energy beside many of their compounds, so this crystal's energy above the hull may be too high."], "values": {"filled_shells": {"Co 3d": {"electrons_per_atom": 8.0, "centre_eV": -1.86, "lower_mark_eV": -3.2, "upper_mark_eV": -1.2}, "In 5s": {"electrons_per_atom": 1.5, "centre_eV": -4.6, "lower_mark_eV": -7.3, "upper_mark_eV": -1.2}, "In 5p": {"electrons_per_atom": 1.7, "centre_eV": null, "lower_mark_eV": null, "upper_mark_eV": -0.7}, "Sn 5s": {"electrons_per_atom": 1.6, "centre_eV": -7.12, "lower_mark_eV": -9.3, "upper_mark_eV": -2.9}, "Sn 5p": {"electrons_per_atom": 2.2, "centre_eV": -3.5, "lower_mark_eV": null, "upper_mark_eV": -1.3}, "Te 5s": {"electrons_per_atom": 1.8, "centre_eV": -10.89, "lower_mark_eV": -11.8, "upper_mark_eV": -6.6}, "Te 5p": {"electrons_per_atom": 4.4, "centre_eV": -2.25, "lower_mark_eV": -5.4, "upper_mark_eV": -0.8}}, "states_at_the_fermi_level_per_eV_per_atom": 0.12, "mean_states_per_eV_per_atom_in_ranges_from_the_fermi_level": {"−1.5 to 0 eV": 0.85, "−0.3 to 0 eV": 0.073, "0 to 0.3 eV": 0.18, "0 to 1.5 eV": 0.41}, "shares_at_the_fermi_level_percent": {"Co 3d": 47, "Sn 5p": 15, "Te 5p": 12, "Sn 5s": 10, "In 5p": 9, "In 5s": 2, "Te 5s": 1, "the rest": 4}, "states_at_the_fermi_level_per_eV_per_atom_of_its_element": {"Co 3d": 0.29, "In 5s": 0.012, "In 5p": 0.057, "Sn 5s": 0.031, "Sn 5p": 0.045, "Te 5s": 0.004, "Te 5p": 0.076}}, "structure": {"cell": {"a": 4.908, "c": 5.029}, "sites": [["Co", "1a", 0, 0, 0], ["In", "1b", 0, 0, 0.5], ["Sn", "2f", 0, 0.5, 0], ["Te", "1d", 0.5, 0.5, 0.5]], "relaxed_in": "r²SCAN+rVV10", "starting_structure": "a calculated one from the Alexandria database"}, "ground_state": {"method": "r²SCAN+rVV10", "program": "our DFT code", "energy_above_hull_meV_per_atom": 113, "magnetic_order": "none"}, "notes_on_the_results": {"notes": ["Part of In 5p lies far down, among the s bands, which pull its lower mark down to −10.1 eV, and can pull its centre too, which comes out at −3.80 eV, so neither is given as a value.", "Part of Sn 5p lies far down, among the s bands, which pull its lower mark down to −8.0 eV, so that isn't given as a value.", "Within 1.5 eV of the Fermi level the density of states, per eV and atom and averaged over about 0.1 eV, is highest (2.39) at −1.35 eV. It stays above half of that from −1.93 to −1.12 eV, which reaches beyond those 1.5 eV. Within 1.5 eV of the Fermi level it is lowest (0.066) at −0.15 eV."]}, "run_times": {"this_property": ["Our DFT code, r²SCAN+rVV10 single point with density of states (5 atoms, 7×7×7 k-mesh, 2,548-point k-mesh for the density of states): 46 s on 4 vCPUs (Intel Xeon)."]}}